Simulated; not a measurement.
{"formula": "Cs2NaAu3(CN)6", "space_group": "P6_3/mmc", "property": "spin–orbit splittings at the band edges", "method": {"name": "r²SCAN with spin–orbit coupling", "program": "dft", "known_error": "In our tests on 11 semiconductors with no atom heavier than tellurium, r²SCAN's split-off energies were typically 5% under the measured ones (in Carrier and Wei, arXiv:cond-mat/0403409), while its gaps are usually too narrow, and its spin splittings have had only one test against measurement (Sakano et al., arXiv:1205.3005)."}, "notes": ["The bands, and so the gap, were made self-consistent with spin–orbit coupling, with no atom moved.", "The crystal has an inversion, which with time reversal keeps every level twofold, so no band's spins are split.", "The remaining notes are on the crystal's structure and ground state.", "The gap in r²SCAN is typically 20 to 30% too narrow, by our tests.", "With spin–orbit coupling a gap in r²SCAN is usually too narrow, so it needn't be nearer the real one than the gap without."], "caution": "The crystal's structure or ground state is in some doubt; see the notes after the results.", "values": {"r²SCAN_gap_without_the_coupling_eV": 2.48, "r²SCAN_gap_with_the_coupling_eV": 2.23, "valence_top_at": "Γ", "conduction_bottom_at": "Γ", "valence_spin_splitting_meV": 0, "valence_spin_splitting_coefficient_α_eV_Å": 0, "conduction_spin_splitting_meV": 0, "conduction_spin_splitting_coefficient_α_eV_Å": 0}, "structure": {"cell": {"a": 6.981, "c": 18.354}, "sites": [["Cs", "4f", "1/3", "2/3", 0.0594], ["Na", "2a", 0, 0, 0], ["Au", "6h", 0.8288, 0.6576, 0.25], ["C", "12k", 0.1685, 0.337, 0.6424], ["N", "12k", 0.1644, 0.3288, 0.5792]], "relaxed_in": "r²SCAN", "starting_structure": "a calculated one from the Materials Project"}, "ground_state": {"method": "r²SCAN", "program": "dft", "energy_above_hull_meV_per_atom": 104, "magnetic_order": "none"}, "notes_on_the_results": {"notes": ["Without the coupling, neither edge is a threefold level that lies clear of the other bands, so no split-off energy is given.", "The remaining notes are on the crystal's structure and ground state.", "The ground state's band edges weren't searched for again with spin–orbit coupling, so its gap with that may be too wide."]}, "run_times": {"this_property": ["r²SCAN+SOC single point with band energies (36 atoms, 32 k-points, with a search for the band edges over many further k-points): 31 s on 16 vCPUs (AMD EPYC)."]}}